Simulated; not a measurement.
{"formula": "NbCd3", "space_group": "Pm-3m", "property": "orbital make-up of the electronic states", "method": {"name": "r²SCAN, with Löwdin's projections of the states", "program": "our DFT code", "known_error": "In our tests on 61 crystals, our DFT code and VASP agreed within 0.05 eV on a centre and 1 point on a share nine times in ten, but another choice of orbitals often changes a share by 10 to 60% of itself, and typically moves a centre by 0.1 eV, or by 0.3 for an early metal's d and 0.7 for a metal's p."}, "notes": ["Our DFT code projects the states on free atoms' orbitals, made orthogonal by Löwdin's method, and our own script averages over energy, so counts and shares are approximate.", "A shell's centre is the mean energy of the middle 80% of its filled states, over all its element's atoms, and its marks are the means around their 10% and 90% points. Its count includes its share of the bonds, so a formally empty shell has one too.", "In our tests against measurement (in arXiv:1505.05245 and arXiv:2007.11150), r²SCAN put the d states of Zn and Cd 1.6 to 3.2 eV too high.", "Energies are from the Fermi level, and states are counted down to −17 eV. A shell may have gaps between its marks, so its centre is a mean and needn't be a level. Weight in a distant band can pull a mark far out, and the centre too.", "Densities of states are of both spins, and are converged to about 5%, except beside narrow peaks and in dips. Those at the Fermi level are averaged over about 0.1 eV, so beside a steep edge they take in its tail.", "The rest of the states lies in shells that aren't named, such as most elements' outer s, or in no orbital, as between the atoms. Most metals' empty p shells aren't projected on, so their neighbours' counts and shares take in part of that weight."], "values": {"filled_shells": {"Nb 4d": {"electrons_per_atom": 5.2, "centre_eV": -1.2, "lower_mark_eV": -4.4, "upper_mark_eV": -0.3}, "Cd 4d": {"electrons_per_atom": 9.9, "centre_eV": -8.87, "lower_mark_eV": -9.5, "upper_mark_eV": -8.2}}, "states_at_the_fermi_level_per_eV_per_atom": 0.4, "mean_states_per_eV_per_atom_in_ranges_from_the_fermi_level": {"−1.5 to 0 eV": 0.8, "−0.3 to 0 eV": 0.5, "0 to 0.3 eV": 0.34, "0 to 1.5 eV": 0.45}, "shares_at_the_fermi_level_percent": {"Nb 4d": 81, "Cd 4d": 2, "the rest": 17}, "states_at_the_fermi_level_per_eV_per_atom_of_its_element": {"Nb 4d": 1.3, "Cd 4d": 0.012}}, "structure": {"cell": {"a": 4.272}, "sites": [["Nb", "1a", 0, 0, 0], ["Cd", "3c", 0, 0.5, 0.5]], "relaxed_in": "r²SCAN", "starting_structure": "a measured one from the Crystallography Open Database"}, "ground_state": {"method": "r²SCAN", "program": "our DFT code", "energy_above_hull_meV_per_atom": 105, "magnetic_order": "none"}, "notes_on_the_results": {"notes": ["Within 1.5 eV of the Fermi level the density of states, per eV and atom and averaged over about 0.1 eV, is highest (1.25) at −0.75 eV. It stays above half of that from −1.23 to −0.28 eV. Within 1.5 eV of the Fermi level it is lowest (0.20) at +0.95 eV."]}, "run_times": {"this_property": ["Our DFT code, r²SCAN single point with density of states (4 atoms, 8×8×8 k-mesh, 15×15×15 k-mesh for the density of states): 8 s on 4 vCPUs (AMD EPYC)."]}}